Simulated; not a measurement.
{"formula": "Li3Sc2PuTe6", "space_group": "C2/m", "property": "Bader charges", "method": {"name": "r²SCAN+rVV10, with Bader's analysis of the density", "program": "our DFT code", "known_error": "In our tests on over 100 crystals, our DFT code's and VASP's mean charges of an element differed by 0.01 e in the median, and by about 0.3 e at most, in perchlorates, where our DFT code's match a calculation with all the electrons."}, "notes": ["A Bader charge is not an oxidation state: in a salt it's usually smaller, and in an alloy it also counts how the atoms share the space.", "Our own script averages the atoms' charges, and gives any maximum of the density on a bond between two like atoms of a non-metal or metalloid to those atoms.", "The values leave out spin–orbit coupling.", "The remaining notes are on the crystal's structure and ground state.", "A partly filled 5f shell has several states in r²SCAN, and a calculation can end in one that is up to 0.1 eV per atom above the lowest, with another gap and another ranking of the magnetic orders.", "With moments on an open 5f shell, the gap in r²SCAN+rVV10 was typically one to two thirds of HSE06's in our tests, both without spin–orbit coupling, which may narrow them.", "r²SCAN+rVV10 can choose the wrong magnetic order, or give one to a crystal that really has none."], "caution": "The crystal's structure or ground state is in some doubt; see the notes after the results.", "structure": {"cell": {"a": 7.334, "b": 12.786, "c": 7.353, "beta": 109.7}, "sites": [["Li", "2a", 0, 0, 0], ["Li", "4g", 0, 0.3383, 0], ["Sc", "4h", 0, 0.1672, 0.5], ["Pu", "2d", 0, 0.5, 0.5], ["Te", "4i", 0.2332, 0, 0.749], ["Te", "8j", 0.242, 0.1755, 0.2517]], "relaxed_in": "r²SCAN+rVV10", "starting_structure": "a calculated one from the Alexandria database"}, "values": {"mean_charges_e": {"Li": 0.9, "Sc": 1.71, "Pu": 1.58, "Te": -1.28}, "mean_basin_volumes_Å3": {"Li": 4.2, "Sc": 11.9, "Pu": 22.5, "Te": 44.3}}, "ground_state": {"method": "r²SCAN+rVV10", "program": "our DFT code", "energy_above_hull_meV_per_atom": 20, "magnetic_order": "antiferromagnetic"}, "notes_on_the_results": {"notes": ["The remaining notes are on the crystal's structure and ground state.", "The ground state's moments on plutonium are the spins alone, without the orbital moments that spin–orbit coupling brings. The real moments on plutonium, and their order, may be quite different, or they may vanish.", "The ground state's band edges weren't searched for again with spin–orbit coupling, so its gap with that may be too wide."]}, "run_times": {"this_property": ["Our DFT code, r²SCAN+rVV10 single point with Bader charges (24 atoms, 72 k-points, spin-polarised): 14 min on 16 vCPUs (Intel Xeon)."]}}